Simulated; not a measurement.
{"formula": "Zr5Si3N", "space_group": "P6_3/mcm", "property": "surface energy and work function", "of": {"face": "(1 1 -2 2)", "termination": "Si, with 2 Zr at 0.10 Å beneath it as cut"}, "method": {"name": "r²SCAN on a slab", "program": "dft", "known_error": "In our r²SCAN tests, work functions were 0.2 eV too low on average and up to 0.7 (37 faces of 16 crystals), and five elements' mean surface energies within 21% of measurement; compounds' are untested."}, "notes": ["The surface stress is rough: in our test on one face of a metal, it went from 0.8 to 1.9 N/m with the mesh and the thickness.", "The cut breaks 24.0 Zr–Zr (2.81 to 3.41 Å), 22.5 Zr–Si (2.79 to 3.12 Å) and 4.5 Zr–N (2.32 Å) bonds per nm², for the two new faces together.", "The slab is bare and stoichiometric. A learned potential (PET-OMat) chose its cut and starting positions, from which r²SCAN relaxed it. A reconstruction may have been missed, and no other thickness was tried."], "values": {"surface_energy_J_per_m2": 1.89, "work_function_eV": 3.52, "tensile_surface_stress_averaged_over_directions_N_per_m": 1.7, "outer_atoms_move_out_from_slab_middle_A": {"Si": -0.23}}, "structure": {"cell": {"a": 7.92, "c": 5.613}, "sites": [["Zr", "4d", "1/3", "2/3", 0], ["Zr", "6g", 0.2335, 0, 0.25], ["Si", "6g", 0.5945, 0, 0.25], ["N", "2b", 0, 0, 0]], "relaxed_in": "r²SCAN", "starting_structure": "a calculated one from the Materials Project", "slab": {"atoms": 90, "thickness_A": 11.4, "surface_cell": {"a": 9.71, "b": 13.72, "gamma": 90.0}}}, "ground_state": {"method": "r²SCAN", "program": "dft", "energy_above_hull_meV_per_atom": 0, "magnetic_order": "none"}, "run_times": {"this_property": ["The learned potential PET-OMat, first guess at the structure, which DFT may not use (18 atoms): 7 s on 4 vCPUs (AMD EPYC).", "The learned potential PET-OMat, screening and relaxations of candidate slabs, 3 runs (at most 112 atoms): from 70 s (1 face) to 3.1 min (12 faces) on 16 vCPUs, summing to 5.4 min.", "r²SCAN relaxation in a fixed cell (90 atoms, 12 k-points, cell with vacuum, 7 steps): 6 s on one H100 GPU.", "r²SCAN single point, 2 runs: 84 s (18 atoms, 696 k-points) and 1.9 min (90 atoms, 24 k-points, cell with vacuum) on 16 vCPUs (AMD EPYC).", "r²SCAN single point, 2 runs: 1.9 min (36 atoms, 336 k-points) and 3.9 min (18 atoms, 700 k-points) on 4 vCPUs (Intel Xeon).", "r²SCAN relaxation in a fixed cell, 3 runs (cell with vacuum): from 24 s (36 atoms, 35 k-points, 5 steps) to 2.5 min (72 atoms, 15 k-points, 8 steps) on 16 vCPUs (AMD EPYC), summing to 3.3 min.", "r²SCAN single point, 4 runs: from 10 s (18 atoms, 588 k-points) to 1.7 min (72 atoms, 28 k-points, cell with vacuum) on 16 vCPUs (AMD EPYC), summing to 2.6 min.", "Together these used 4.3 vCPU-hours and 6 s of an H100.", "These runs were for 4 cuts of its faces together."]}}